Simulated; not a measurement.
{"formula": "LiMg4Os2H13", "space_group": "P6_3/mmc", "property": "point defect", "of": {"defect": "Os vacancy"}, "method": {"name": "r²SCAN supercell at one k-point, searched from several starting structures in PBEsol, corrected for its size, and set against HSE06's band edges", "program": "VASP 6.6.1, with our DFT code for the band edges and the permittivity, and pydefect 0.10.1 for the correction"}, "notes": ["Charges from +2 to −2 were calculated, in a supercell of 160 atoms whose images lie 9.4 Å apart. There, at one mean-value k-point, away from Γ, VASP relaxed 32 defect structures with PBEsol, and then, with r²SCAN, the best at each charge that the defect held. A relaxation stops, often at its first step in the second functional, once it is predicted to gain under 4 meV more in the first or 8 meV in the second, and that gain is counted. One that runs out of steps may have up to 50 meV left. The size correction (after Kumagai and Oba) uses a static permittivity of 8.5 to 18.9 by axis.", "At a charge of 0 or above, the vacancy's holes can bond the anions around it in many ways. So further starting structures brought those anions together, or moved one towards the empty site. The most promising new structures, if any, were also relaxed in r²SCAN, and count where it finds them clearly lower. A still lower one isn't ruled out.", "Only the nearest neighbours are listed, so longer bonds may be left out. In such a compound of Os, HSE06's gap may be too wide as well as too narrow, and the levels' depths err with it. The edges' error also passes into the formation energies of charged states, and of those with a shallow or localised carrier.", "The remaining notes are on the crystal's structure and ground state.", "The gap in r²SCAN is typically 20 to 30% too narrow, by our tests.", "With spin–orbit coupling a gap in r²SCAN is usually too narrow, so it needn't be nearer the real one than the gap without."], "caution": "Some of these results are doubtful; see the notes after them.", "structure": {"cell": {"a": 4.696, "c": 18.359}, "sites": [["Li", "2c", "1/3", "2/3", 0.25], ["Mg", "4e", 0, 0, 0.1493], ["Mg", "4f", "1/3", "2/3", 0.5525], ["Os", "4f", "1/3", "2/3", 0.1046], ["H", "2b", 0, 0, 0.25], ["H", "12k", 0.1648, 0.3296, 0.0514], ["H", "12k", 0.4992, 0.9984, 0.1604]], "relaxed_in": "r²SCAN", "starting_structure": "a calculated one from the Materials Project"}, "values": {"host_band_gap_eV": 4.59, "stable_charges": [2, 0, -2], "further_charges_may_be_stable": true, "transition_levels": [{"charges": "+2/0", "above_valence_band_eV": 2.48, "below_conduction_band_eV": 2.11}, {"charges": "0/-2", "above_valence_band_eV": 3.35, "below_conduction_band_eV": 1.23}], "formation_energy_with_fermi_level_at_valence_band_top_eV": {"+2": -1.11, "+1": 2.29, "0": 3.85, "-2": 10.56}, "formation_energy_with_fermi_level_in_mid_gap_eV": 3.48, "growth_for_these_energies": {"chemical_potentials_from_elements_at_0_K_eV": {"Os": -0.34}, "in_equilibrium_with": ["elemental Mg", "solid Li₄OsH₆ from the Materials Project", "solid Mg₂OsH₄ (structure by analogy)"]}}, "ground_state": {"method": "r²SCAN", "program": "our DFT code", "energy_above_hull_meV_per_atom": 0, "magnetic_order": "none"}, "notes_on_the_results": {"notes": ["Aligned by the mean electrostatic potential, HSE06's valence-band top lies 0.60 eV below r²SCAN's, and its conduction-band bottom 0.28 eV above r²SCAN's, whose gap is 3.71 eV with the supercell's settings. These values leave out spin–orbit coupling, which narrows the ground state's gap by 0.13 eV. Unless it is said below, a deep level stays put while those edges move, so its depth changes by that edge's shift.", "The level (+2/0) takes more than one electron at once (negative U), and there the charge +1 lies 0.92 eV higher. The level (0/−2) takes more than one electron at once (negative U), and there the charge −1 lies 1.83 eV higher.", "At a charge of −2, its 6 nearest H (at first 1.69 Å away) move about 0.05 Å outwards. At a charge of 0, one H atom nearby moves 1.6 Å, and then has 1 H at 0.78 Å, while 2 other H atoms move 1.2 Å. At a charge of +2, one H atom nearby moves 2.9 Å, into the empty site, and then has 1 H at 0.79 Å, while 2 other H atoms move 1.9 to 2.2 Å, and 4 atoms have between them formed 2 H–H bonds of 0.80 Å.", "By these energies the crystal can't form from H₂ at 1000 K and 1 bar (−0.71 eV for H), so the growth that needs the least of that gas is taken, whether or not it is the best.", "With the Fermi level at the valence-band top, Mg on Os's site and a distant vacancy of Mg together cost 1.3 eV less, so there this vacancy may turn into such a pair.", "With the Fermi level at the valence-band top, the formation energy is 9.04 eV at a charge of −1. By these runs that charge is never stable.", "With the Fermi level less than 0.55 eV above the valence-band top its energy is below zero, so it would form until it had pushed the Fermi level back."], "on_the_method": {"known_error": "This sort of defect wasn't checked systematically, but donors' levels deeper than 0.1 eV were 0.4 eV from measured ones on average, and anion vacancies' 0.6 eV; formation energies were 0.5 eV off for Schottky and Frenkel pairs, nearly all in halides, and a like calculation of neutral oxygen vacancies was 0.8 eV off."}}, "run_times": {"this_property": ["Our DFT code, HSE06 single point with band energies (40 atoms, 16 k-points, bands at 1 k-point): 35 s on 16 vCPUs (AMD EPYC).", "Our DFT code, r²SCAN single point with band energies (40 atoms, 72 k-points, bands at 4 k-points): 14 s on 4 vCPUs (AMD EPYC).", "Our DFT code, r²SCAN DFPT Γ-point phonons, permittivity and Born charges with their ground state (40 atoms, 50 k-points, further k-points of its own for the field's response): 68 s on 16 vCPUs (AMD EPYC).", "pydefect, finite-size charge corrections, 30 runs: 2 to 5 s each on 4 vCPUs (AMD EPYC), summing to 92 s.", "Its runs, timed or not, include those on the perfect crystal, and any on an element, but not those behind its hull of competing phases."]}}